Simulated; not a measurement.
{"fragment": "Ru(CH3C(O)CHC(CH2)O)(acac)(CO)2", "formula": "RuC12H13O6", "abbreviations": {"acac": "acetylacetonate, C5H7O2"}, "face": "RuAl(110)", "about": "Part of a network of reactions for the thermal atomic layer deposition of RuAl on itself. The slab was cut from the crystal at rev-vdW-DF2's lattice (a = 2.993 Å), and is 6.3 Å thick, with its lowest 50% of atoms held and Al and Ru outermost. In rev-vdW-DF2 its surface energy is 42% above that of the lowest face that was tried, (100), at chemical potentials midway between those of the film's equilibria with its two neighbouring solids. In rev-vdW-DF2's tests of this slab with Cl, CO and an adatom, a finer k-mesh than the energies' moved an energy of adsorption by up to 0.007 eV (0.4%), a wider cell (where the site was the same) by 0.01 eV (0.6%), and more held layers by 0.05 eV (2.7%), where the percentages are of those energies' mean size. The clean slab has no moment in rev-vdW-DF2, but r²SCAN+rVV10 has a magnetic state that is 1 meV an atom lower, which isn't used.", "method": "Plane-wave PAW DFT. rev-vdW-DF2 made the structures and vibrations, from starts that learned potentials proposed, and r²SCAN+rVV10, optB88-vdW and RPBE are single points on those structures. optB88-vdW is close kin to rev-vdW-DF2, so their agreement shows little, and RPBE has no dispersion, so it binds large fragments too weakly. A star marks what is adsorbed. Each fragment is alone in its cell on a clean face, where a film that grows is crowded and rough. Energies are electronic, with no zero-point energy unless they say so. The slab is Al56Ru56, with its lowest 56 atoms held, in a cell of 1.77 nm² by 27.5 Å, with a dipole correction. Its k-mesh is 2×2 shifted for structures and 3×3 shifted for energies, which are extrapolated from a Gaussian smearing of 0.2 eV. Each energy had a search for lower electronic states. rev-vdW-DF2's also tested for a magnet, and the other methods have spin only where it found one. Free molecules and solids were relaxed in rev-vdW-DF2 too, in cells and meshes of their own, and each method has one cutoff for them and the slab. Atoms count as bonded within 1.22 times the sum of their covalent radii plus 0.1 Å, and hollows of different stacking aren't told apart. Wavenumbers are with the slab held still, so by the reduced mass the stretch of a bond to one of its atoms is too low, by up to about half where that atom is much the lighter.", "search": "The learned potential PET-MAD relaxed 112 starts, which were made by docking it at random sites. It then tried 96 changes to the lowest. Another learned potential relaxed 144 more starts. DFT relaxed 5 of the proposed structures. Its state came from none of those searches' starts, but from a second search or a saddle's descent.", "known_errors": ["Against 9 binding energies of H, O and small molecules on Ru, Rh and Ir, derived from measurements, the mean absolute error was 0.33 eV (29% of the mean size) in rev-vdW-DF2, 0.49 (43%) in r²SCAN+rVV10, 0.33 (29%) in optB88-vdW and 0.29 (25%) in RPBE. In rev-vdW-DF2, all of them were too strong. RPBE's error is mostly that of NH₃ and two alkanes, which it binds too weakly or not at all. In rev-vdW-DF2, 7 differences between them of over 0.2 eV (0.61 on average) were 25% off, and 100% had the right sign. So rev-vdW-DF2 missed our pass mark (0.2 eV and 25%, with differences under 50% off and 85% right in sign). Trends between faces are barely tested. No measured case had a halogen, a precursor or a large ligand, or was on Mo or a compound.", "In all 26 whole reactions that were checked against tabulated enthalpies (of metal halides, carbonyls and RuO₄), all four methods put the way from the gaseous precursor to the film too far uphill, by a mean 1.6 to 1.9 eV a molecule (47% to 57% of the mean size). Their spread doesn't show this error, and how it's shared among the steps is unknown.", "A random 75 early fragments were searched again, about three times as hard and from another seed. In rev-vdW-DF2 that found a state over 0.1 eV lower (3% of a mean formation energy) in 6 of them, by at most 0.8 eV. The larger ones among them had had about 50 to 65 starts on PET-MAD, where later ones have 112."], "first_starts_that_became_something_else_on_PET-MAD": {"Ru(CH3C(O)CHC(CH2)O)(acac)(CO)* + CO*": 17, "Ru(CH3C(O)CHCCH2)(acac)(CO2)(CO)*": 2, "Ru(CH3C(O)CHC(CH2)O)(OCCO)(acac)*": 2, "RuH(CH3C(O)CC(CH2)O)(acac)(CO)2*": 2, "others": 15}, "formation_energy_eV": {"reaction": "Ru(solid) + 12 CH4(g) + 6 H2O(g) → Ru(CH3C(O)CHC(CH2)O)(acac)(CO)2* + 23.5 H2(g)", "rev-vdW-DF2": 10.76, "r²SCAN+rVV10": 11.95, "optB88-vdW": 10.33, "RPBE": 16.86, "range": "6.53 eV, 52% of their mean size (1.62 eV without RPBE)", "signs": "agree"}, "in_rev-vdW-DF2": {"bonded": "Ru to 1 Al and 2 Ru; C to 1 Ru (×6); O to 1 Al (×2); O to 2 Al and 1 Ru; C to 1 Al and 1 Ru; O to 1 Ru", "bonds_to_the_slab_Å": {"Ru1–Ru(s)": [2.6, 2.81], "Ru1–Al(s)": [3.04], "C2–Ru(s)": [2.31], "C5–Ru(s)": [2.18], "O6–Al(s)": [1.95], "C7–Ru(s)": [2.23], "C9–Ru(s)": [2.12], "O14–Al(s)": [1.99, 2.08], "O14–Ru(s)": [2.22], "C19–Ru(s)": [2.35], "C19–Al(s)": [2.54], "O20–Al(s)": [1.85], "C21–Ru(s)": [2.19], "O28–Ru(s)": [2.19], "C31–Ru(s)": [1.99]}, "own_bonds_Å": {"C2–C5": 1.43, "Ru1–O6": 2.17, "C5–O6": 1.37, "C5–C7": 1.43, "C7–C9": 1.48, "C9–C10": 1.5, "C9–O14": 1.42, "C15–C19": 1.52, "C19–O20": 1.38, "C19–C21": 1.45, "C21–C23": 1.44, "C23–C24": 1.5, "Ru1–O28": 2.19, "C23–O28": 1.32, "Ru1–C29": 1.82, "C29–O30": 1.17, "Ru1–C31": 2.0, "C31–O32": 1.23}, "bader_charge_e": -3.31, "bader_charges_e": {"Ru1": 0.7, "C2": -0.23, "C5": 0.47, "O6": -1.26, "C7": -0.14, "C9": 0.34, "C10": 0.04, "O14": -1.29, "C15": 0.01, "C19": 0.35, "O20": -1.24, "C21": -0.11, "C23": 0.63, "C24": 0.01, "O28": -1.1, "C29": 0.81, "O30": -1.13, "C31": 0.56, "O32": -1.12}, "work_function_eV": {"clean": 4.91, "with_it": 4.32}, "d_band_centre_of_the_bonded_atoms_when_clean_eV": -0.83, "largest_move_of_a_slab_atom_Å": 0.27, "poses_and_their_eV_above_it_on_the_structures_mesh": [["Ru to 1 Al and 2 Ru; C to 1 Ru (×6); O to 1 Al (×2); O to 2 Al and 1 Ru; C to 1 Al and 1 Ru; O to 1 Ru", 0.0], ["Ru to 1 Al and 2 Ru; C to 1 Ru (×5); O to 1 Al and 1 Ru (×2); C to 1 Al and 1 Ru; O to 1 Ru", 0.31], ["Ru to 1 Al and 2 Ru; C to 1 Ru (×6); O to 1 Al; O to 1 Ru; O to 2 Al and 1 Ru; O to 1 Al and 1 Ru", 0.57], ["Ru to 1 Al and 2 Ru; C to 1 Al and 1 Ru; C to 1 Al; O to 1 Al and 1 Ru (×3); C to 1 Ru (×6); O to 1 Al", 0.65]], "structure_Å": "Ru1 0.00 0.00 2.30; C2 -3.53 1.44 2.15; H3 -3.36 0.38 2.32; H4 -4.43 1.81 2.64; C5 -2.38 2.30 2.12; O6 -1.09 1.85 2.00; C7 -2.62 3.71 2.08; H8 -3.48 4.09 2.66; C9 -1.49 4.64 1.90; C10 -0.55 4.88 3.05; H11 -0.05 3.95 3.32; H12 0.21 5.63 2.80; H13 -1.14 5.24 3.92; O14 -1.98 5.83 1.28; C15 3.98 5.12 2.78; H16 3.47 5.14 3.76; H17 3.87 6.12 2.33; H18 5.04 4.91 2.92; C19 3.29 4.04 1.94; O20 1.99 4.38 1.62; C21 3.67 2.69 2.28; H22 4.64 2.61 2.78; C23 2.85 1.52 2.46; C24 3.46 0.36 3.20; H25 4.56 0.39 3.17; H26 3.12 -0.61 2.82; H27 3.13 0.43 4.26; O28 1.54 1.55 2.30; C29 0.80 -1.51 2.92; O30 1.22 -2.51 3.37; C31 -1.56 -1.16 1.83; O32 -2.49 -1.83 2.26; Al(s) -0.87 1.88 0.07; Ru(s) 1.57 0.98 0.19; Ru(s) -0.90 -0.78 -0.01; Ru(s) -3.39 2.73 0.23; Ru(s) -0.94 4.47 -0.14; Al(s) -0.89 7.09 0.04; Al(s) -3.44 5.39 0.00; Al(s) 4.04 5.34 -0.11; Ru(s) 4.05 2.75 0.13; Al(s) 1.51 3.62 0.00"}, "run_times": ["a search for a fragment's poses with the learned potential PET-MAD (144 atoms): 1,433 s on 16 vCPUs (Intel Xeon).", "relaxations with a learned potential, and not DFT (144 atoms): 41 s on one shared H100.", "rev-vdW-DF2 relaxation of a slab, 6 runs (112 to 144 atoms): 59 to 1,395 s each on 16 vCPUs (AMD EPYC, Intel Xeon).", "rev-vdW-DF2 single point on a slab, with a search for lower electronic states, 3 runs (112 to 144 atoms): 66 to 887 s each on 16 vCPUs (AMD EPYC, Intel Xeon).", "r²SCAN+rVV10 single point on a slab, with a search for lower electronic states, 2 runs (112 to 144 atoms): 235 to 388 s each on 16 vCPUs (AMD EPYC, Intel Xeon).", "optB88-vdW single point on a slab, with a search for lower electronic states, 2 runs (112 to 144 atoms): 145 to 168 s each on 16 vCPUs (Intel Xeon).", "RPBE single point on a slab, with a search for lower electronic states, 2 runs (112 to 144 atoms): 84 to 85 s each on 16 vCPUs (AMD EPYC, Intel Xeon).", "rev-vdW-DF2 force constants of an adsorbate by finite differences in the DFT code, 6 runs (144 atoms): 1,152 to 2,862 s each on 16 vCPUs (AMD EPYC, Intel Xeon)."]}